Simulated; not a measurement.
{"formula": "Nb6FeIr", "space_group": "Pm-3", "property": "plasma frequency and Fermi velocity", "method": {"name": "r²SCAN", "program": "The DFT code and BoltzTraP2 26.3.1", "known_error": "In our tests on 28 metals, its plasma frequencies missed the measured ones by 13% in the median and were mostly too high, most of all in the magnets Fe and FeSn, at 1.7 and 2.6 times the measured."}, "notes": ["BoltzTraP2 interpolated the bands from 741 irreducible k-points. The sums over the Fermi surface are at 300 K, without spin–orbit coupling. The plasma frequency is Drude's, unscreened. All electrons are taken to have one mean free path λ, which isn't calculated. Correlations that make electrons heavier are left out.", "These are the figures of the magnetic order that is given, and can change much with that order.", "The remaining notes are on the crystal's structure and ground state.", "r²SCAN puts the magnetic metals Cr, Fe and Co too low in energy beside many of their compounds, so one that has been made can seem unstable, most of all where that element is among its competing phases.", "r²SCAN can give a metal moments that are too large, or that the real one lacks, and can choose the wrong order."], "structure": {"cell": {"a": 5.129}, "sites": [["Nb", "6f", 0.2492, 0, 0.5], ["Fe", "1a", 0, 0, 0], ["Ir", "1b", 0.5, 0.5, 0.5]], "relaxed_in": "r²SCAN", "starting_structure": "a calculated one, made by putting other elements into a structure from the Materials Project or the Crystallography Open Database and relaxing it with the learned potential PET-OMat"}, "values": {"plasma_frequency_eV": 3.13, "rms_fermi_velocity_1e5_m_per_s": 2.66, "resistivity_times_mean_free_path_1e-16_ohm_m2": 14.6}, "ground_state": {"method": "r²SCAN", "program": "dft", "energy_above_hull_meV_per_atom": 11, "magnetic_order": "antiferromagnetic"}, "notes_on_the_results": {"notes": ["On their own k-mesh, these sums have 0.89 states per eV and atom at the Fermi level."]}, "run_times": {"this_property": ["r²SCAN single point with band energies, 10 runs (16 atoms, 7×7×7 k-mesh, spin-polarised): from 16 s (bands at 24 k-points) to 93 s (bands at 320 k-points) on 16 vCPUs (AMD EPYC), summing to 9.2 min.", "BoltzTraP2, band interpolation and Boltzmann transport, 5 runs (16 atoms): from 7 s (16 bands, 24 irreducible k-points) to 18 s (18 bands, 741 irreducible k-points) on 4 vCPUs (AMD EPYC), summing to 48 s.", "Together these used 2.5 vCPU-hours."]}}